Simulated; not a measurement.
{"formula": "CeCo9Ga4", "space_group": "I4/mcm", "property": "electric field gradients and quadrupole couplings", "method": {"name": "r²SCAN", "program": "dft", "known_error": "In our tests on 74 crystals, none a known magnet or with a U, 83 quadrupole couplings lay typically 10% from the measured ones, but small ones can be far off, and in four salts with nearly degenerate d orbitals Fe's Mössbauer splittings were mostly 1.6 to 3 times too large."}, "notes": ["The gradients are for atoms at rest. Vzz is the tensor's principal value of largest size. A coupling is the size of eQVzz/h, for the isotope's tabulated quadrupole moment Q (Stone, IAEA, INDC(NDS)-0833, 2021). A site's number counts its element's sites in the structure's order.", "Spin–orbit coupling is left out, which can move the gradients at and beside Ce. In our tests it moved some heavy elements' by next to nothing, and Bi's in Bi₂Se₃ by over half.", "The gradients are those of the magnetic state, whose order, uneven filling of the orbitals or slight distortion can give a site a gradient or an asymmetry that the structure's symmetry forbids. Where it makes a site's atoms differ, the largest is given. An NQR line leaves out the hyperfine field of that order, which would split it.", "The remaining notes are on the crystal's structure and ground state.", "r²SCAN leaves the 4f electron of trivalent Ce at the Fermi level, which can make an insulator a metal. A partly filled 4f shell has several states in r²SCAN, and a calculation can end in one that is up to 0.1 eV per atom above the lowest. r²SCAN puts the magnetic metals Cr, Fe and Co too low in energy beside many of their compounds, so one that has been made can seem unstable, most of all where that element is among its competing phases.", "r²SCAN can give a metal moments that are too large, or that the real one lacks, and can choose the wrong order."], "caution": "Some of these results are doubtful; see the notes after them.", "structure": {"cell": {"a": 8.035, "c": 11.568}, "sites": [["Ce", "4a", 0, 0, 0.25], ["Co", "4d", 0, 0.5, 0], ["Co", "16k", 0.0583, 0.1977, 0], ["Co", "16l", 0.1105, 0.6105, 0.3262], ["Ga", "16l", 0.183, 0.683, 0.1268]], "relaxed_in": "r²SCAN", "starting_structure": "a calculated one from the Materials Project"}, "values": {"sites": {"Ce": {"Vzz_1e21_V_per_m2": null}, "Co1": {"Vzz_1e21_V_per_m2": -4.07, "asymmetry": 0.54, "isotope": "59Co", "quadrupole_coupling_size_MHz": 41.3, "highest_NQR_line_MHz": 8.57}, "Co2": {"Vzz_1e21_V_per_m2": 1.67, "asymmetry": 0.73, "isotope": "59Co", "quadrupole_coupling_size_MHz": 16.9, "highest_NQR_line_MHz": 3.42}, "Co3": {"Vzz_1e21_V_per_m2": -1.4, "asymmetry": 0.26, "isotope": "59Co", "quadrupole_coupling_size_MHz": 14.2, "highest_NQR_line_MHz": 3.02}, "Ga": {"Vzz_1e21_V_per_m2": -4.97, "asymmetry": 0.4, "Vzz_axis": "at 27° to its shortest bond (to Co)", "isotope": "69Ga", "quadrupole_coupling_size_MHz": 20.6, "highest_NQR_line_MHz": 10.5}}}, "ground_state": {"method": "r²SCAN", "program": "dft", "energy_above_hull_meV_per_atom": 43, "magnetic_order": "ferrimagnetic"}, "notes_on_the_results": {"notes": ["In 10²¹ V/m², Vzz comes out as −6.02 (asymmetry 0.00) at Ce. That isn't given as a value, since the f shell may be partly filled, and this calculation can't be relied on for which of its orbitals are filled.", "By Löwdin's projections, Ga's p orbital along the axis of Vzz holds 0.96 electrons, and the two across it 0.87 each on average. These counts move charge from anions to cations, so they compare only between sites with like neighbours, and to about 0.03 electron. In our tests an imbalance of under 0.2 electron followed the gradient poorly.", "At Co1, Co2 and Co3, a coarser mesh of k-points may change the gradient by up to a quarter, or by 0.04 × 10²¹ V/m² where it is small."]}, "run_times": {"this_property": ["r²SCAN single point with electric field gradients (28 atoms, 7×7×7 k-mesh, spin-polarised): 14 min on 32 vCPUs (Intel Xeon).", "r²SCAN single point with electric field gradients (28 atoms, 5×5×5 k-mesh, spin-polarised): 2.6 min on 16 vCPUs (Intel Xeon).", "r²SCAN single point (28 atoms, 6×6×6 k-mesh, spin-polarised): 2.1 min on 16 vCPUs (Intel Xeon).", "Together these used 8.6 vCPU-hours."]}}